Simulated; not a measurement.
{"formula": "Ge5Si11", "space_group": "Cm", "property": "point defect", "of": {"defect": "C on Ge's site", "site": ["Ge", "2a", 0.528, 0, 0.6073]}, "method": {"name": "HSE06 supercell at one k-point, with the atoms held where r²SCAN left them after a search in PBEsol, and corrected for its size", "program": "VASP 6.6.1, with our DFT code for the band gap and the permittivities, and pydefect 0.10.1 for the correction"}, "notes": ["VASP then ran HSE06 on one of the defect's structures and on the perfect cell, with the atoms held. Those are the states that were stable in r²SCAN or might become so, and the hybrid hasn't tested any other charge. The valence-band top is the perfect cell's highest level, moved by r²SCAN's step from its k-point to the true top, and the gap of 1.0 eV is HSE06's by our DFT code.", "An electron that might trap itself beside it wasn't sought. Only the nearest neighbours are listed, so longer bonds may be left out."], "structure": {"cell": {"a": 27.809, "b": 3.895, "c": 13.492, "beta": 113.83}, "sites": [["Ge", "2a", 0, 0, 0], ["Ge", "2a", 0.028, 0, 0.3565], ["Ge", "2a", 0.1241, 0, 0.4375], ["Ge", "2a", 0.4036, 0, 0.1725], ["Ge", "2a", 0.528, 0, 0.6073], ["Ge", "2a", 0.6534, 0, 0.0443], ["Ge", "2a", 0.7478, 0, 0.6263], ["Ge", "2a", 0.7795, 0, 0.4808], ["Ge", "2a", 0.8702, 0, 0.0582], ["Ge", "2a", 0.9038, 0, 0.9169], ["Si", "2a", 0.0295, 0, 0.8557], ["Si", "2a", 0.1222, 0, 0.9321], ["Si", "2a", 0.1537, 0, 0.7935], ["Si", "2a", 0.1549, 0, 0.2944], ["Si", "2a", 0.2475, 0, 0.3697], ["Si", "2a", 0.2467, 0, 0.8731], ["Si", "2a", 0.279, 0, 0.2312], ["Si", "2a", 0.2797, 0, 0.7366], ["Si", "2a", 0.372, 0, 0.3137], ["Si", "2a", 0.3721, 0, 0.8071], ["Si", "2a", 0.4039, 0, 0.6694], ["Si", "2a", 0.497, 0, 0.7498], ["Si", "2a", 0.4976, 0, 0.2463], ["Si", "2a", 0.5304, 0, 0.1109], ["Si", "2a", 0.623, 0, 0.1881], ["Si", "2a", 0.6228, 0, 0.6863], ["Si", "2a", 0.6539, 0, 0.5482], ["Si", "2a", 0.7482, 0, 0.1236], ["Si", "2a", 0.7762, 0, 0.9805], ["Si", "2a", 0.8741, 0, 0.5619], ["Si", "2a", 0.9033, 0, 0.4206], ["Si", "2a", 0.9959, 0, 0.4966]], "relaxed_in": "r²SCAN", "starting_structure": "a calculated one from the Open Quantum Materials Database"}, "values": {"host_band_gap_eV": 1.05, "stable_charges": [0], "transition_levels": []}, "ground_state": {"method": "r²SCAN", "program": "our DFT code", "energy_above_hull_meV_per_atom": 7, "magnetic_order": "none"}, "notes_on_the_results": {"notes": ["Charges from +2 to −2 were calculated, in a supercell of 96 atoms whose images lie 11.7 Å apart. There, at one mean-value k-point, away from Γ, VASP relaxed 17 defect structures with PBEsol, and then, with r²SCAN, the best at each charge that the defect held. A relaxation stops, often at its first step in the second functional, once it is predicted to gain under 4 meV more in the first or 8 meV in the second, and that gain is counted. One that runs out of steps may have up to 50 meV left. The size correction (after Kumagai and Oba) uses a static permittivity of 12.6 to 12.7 by axis. Of three sites it is on the one that is lowest at a charge of 0, by 0.11 and 0.32 eV in PBEsol. Its other charges were started only there, and on another site its levels may differ. Of the ten sites that Ge has, only three were calculated.", "The defect is neutral at every Fermi level, with no level found in the gap. No positive state was found to be stable in the gap. No negative state was found to be stable in the gap.", "Counting from the valence-band top, the study from r²SCAN's energies, in the same gap, has no level in the gap.", "At a charge of 0, it has 4 Si at 2.02 Å, where Ge had 4 Si at 2.40 Å.", "The remaining notes are on the crystal's structure and ground state.", "At its size, the gap in r²SCAN is typically 20 to 40% too narrow, by our tests, and can be under half the real one."], "on_the_method": {"known_error": "This sort of defect wasn't checked systematically, but donors' levels deeper than 0.1 eV were 0.3 eV from measured ones on average, and anion vacancies' 0.5 eV."}}, "run_times": {"this_property": ["Our DFT code, r²SCAN single point (32 atoms, 20 k-points): 22 s on 4 vCPUs (AMD EPYC).", "Our DFT code, HSE06 single point with band energies (32 atoms, 20 k-points, bands at 3 k-points): 5.2 min on 32 vCPUs (AMD EPYC).", "Our DFT code, r²SCAN single point with band energies (32 atoms, 48 k-points, bands at 4 k-points): 17 s on 16 vCPUs (AMD EPYC).", "Our DFT code, r²SCAN DFPT Γ-point phonons, permittivity and Born charges with their ground state (32 atoms, 80 k-points, further k-points of its own for the field's response): 23 min on 16 vCPUs (AMD EPYC).", "pydefect, finite-size charge corrections, 12 runs: 2 to 3 s each on 4 vCPUs (AMD EPYC), summing to 29 s.", "Its runs, timed or not, include those on the perfect crystal, and the semilocal search for the defect's structures."]}}